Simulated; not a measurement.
{"property": "hyperfine couplings of a paramagnetic defect, as ESR and ENDOR would see them", "host": "α-Al₂O₃", "formula": "Al2O3", "defect": "Fe on a site of Al", "symbol": "Fe_Al", "charge": -1, "spin_S": "2", "method": "Every coupling is calculated by DFT, and not measured, in the plane-wave PAW program VASP 6.6.1 (a patched build), with the tensors as in Szász, Hornos, Marsman and Gali (Phys. Rev. B 88, 075202). Each is under its method's name: the screened hybrid HSE06; DD-PBE0, an unscreened hybrid with a share of 1/ε∞ = 0.322 of exact exchange (with ε∞ from r²SCAN in our DFT code); the meta-GGA r²SCAN; or the GGA PBEsol. With less exact exchange a trapped carrier tends to spread further. The cell has 190 sites, on r²SCAN's lattice from our DFT code, with the Γ point alone, a cutoff of 400 eV and the PAW files Al_GW, Fe_pv and O. The starting structure and the spin came from an earlier search over sites, shapes and spins, in r²SCAN and HSE06 in our DFT code. HSE06 relaxed it at that spin, aiming at forces under 0.05 eV/Å. Each method was then made self-consistent at that one structure and spin, from HSE06's orbitals. The contact term includes VASP's perturbative term for the core's polarisation at Fe and O, which VASP finds with a GGA's potential in every method. It leaves out the frozen core's polarisation at Al. No zero-field splitting is given, since this method can't give one for spins on heavier atoms or on separate anions. The calculation is scalar-relativistic, with no spin–orbit coupling, and so has no g shift and no orbital term. It has no vibrations either. Nuclear spins, moments and abundances are from EasySpin's table, after Stone (IAEA INDC(NDS)-0658 and 0650).", "lab_check": "For transition-metal guests' own nuclei, the method missed its check against 28 measured couplings: HSE06's median error in a coupling's size was 39%, with 8 within 30%. DD-PBE0's was 39%, r²SCAN's 51% and PBEsol's 48%. Even the 16 d³ and d⁵ ions of V to Fe, which have little orbital moment, were all too small in size in HSE06, by 30 to 57%. The 5 d⁷ and d⁸ ions of Co, Ni and Cu, whose orbital term is left out, were all too large, by 15 to 216%. For nuclei other than transition-metal guests' own, the method passed its check against 73 measured couplings of 45 centres: HSE06's median error in a coupling's size was 7%, with 65 within 30%. DD-PBE0's was 7%, r²SCAN's 10% and PBEsol's 19%. HSE06's median error in 16 measured quadrupole couplings' sizes was 8%, and 58 of 71 centres had the point group of their source's model. Signs weren't checked, and many of the measured values were read from abstracts or from others' tables. Another 8 measured centres have no finished calculation.", "known_error": "In tests in HSE06 on a few centres, the largest coupling of the atom with the most spin changed by up to 7% in a cell twice as large (5 centres, in SiC, AlN, Si₃N₄ and HfO₂), by up to 3% with a higher cutoff and finer grids (9 centres), and by under 1% when relaxed further (10). In the first two of those tests, weaker couplings changed by up to 11% and 6%. All of those were at the Γ point. For five more centres in smaller cells of InGaZnO₄, In₂O₃ and ZnO, three of them at a mean-value point, the higher cutoff and finer grids changed none by over 4%. In narrower gaps the spin reaches further, and the errors are larger: for Se⁺ in Si, in PBEsol, 512 sites on a mesh changed the nearest Si's coupling by about 20%, and a weaker one by over a factor of two. Each PAW file was tested on a few small radicals or free ions, against all-electron X2C in PySCF in the same functional, with the coupling's operator by our own code. Each isotope below has VASP's error in a for the worst test with s-like spin, and for the worst with pure p or d spin, whose a comes from polarisation alone, where there was such a test. Those errors are percentages of the all-electron HSE06 value, and a positive one lies on the side away from zero. With p or d spin, much of r²SCAN's and PBEsol's difference from HSE06 in a is this error in the core's treatment, so b and the atoms' spins compare the functionals more fairly. The field gradients weren't tested in that way. Quadrupole couplings of B, Zn, Ga, Ge and In may be somewhat off. Searching 61 defects again, with three times the random moves, found a lower state at 7 of their 183 stable charges (4%).", "definitions": "Couplings are for H = S·A·I, with the state's whole spin S, and include the sign of the isotope's magnetic moment. The isotropic part a is the contact term. The axial part b is half of the dipolar principal value of largest size, so an axial tensor has a + 2b along its axis and a − b across it. At g = 2, 28.0 MHz splits a line by 1 mT. Vzz is the electric field gradient's principal value of largest size, and η is |Vxx − Vyy|/|Vzz|. In the methods other than HSE06, b and Vzz are from the principal values whose axes lie nearest to HSE06's. An atom's spin is the net spin, in electrons, of all the space that is nearer to it than to any other atom, so a vacancy's is shared among its neighbours. The parts by angular momentum are those within its PAW sphere, which misses much of a diffuse orbital and can take in some of a neighbour's. Places are in Å from the defect's middle. They and the axes are in the Cartesian frame of the primitive cell below. A small v is a vacancy.", "notes": ["Spin lies in the d shell of Fe. Except in high-spin d⁵ and octahedral d³, the missing orbital term can change its couplings by up to a factor of three, or even their sign.", "The quadrupole coupling of Al may be somewhat too small, through its PAW file."], "structure_in_HSE06": {"in_words": "One Fe lies on a 6-fold site of Al, with 6 O at 1.95 to 2.16 Å.", "atoms_as_element_x_y_z_spin": ["Fe 0.00 0.00 0.00 3.66", "O -0.77 1.61 0.78 0.07", "O -1.00 -1.54 0.78 0.05", "O 1.85 -0.15 0.78 0.05", "O -1.51 -0.04 -1.53 0.04", "O 0.80 -1.31 -1.50 0.05", "O 0.77 1.33 -1.53 0.04"]}, "spin_on_all_atoms_by_element": {"HSE06": {"Al": 0.01, "Fe": 3.66, "O": 0.33}, "DD-PBE0": {"Al": 0.01, "Fe": 3.69, "O": 0.3}, "r²SCAN": {"Al": 0.01, "Fe": 3.61, "O": 0.38}, "PBEsol": {"Al": 0.03, "Fe": 3.52, "O": 0.45}}, "isotopes": {"⁵⁷Fe": {"I": "1/2", "γ/2π_MHz/T": 1.379, "natural_abundance_percent": 2.119, "tests_on_radicals": {"with pure d spin": {"all_electron_a_in_HSE06_MHz": -40.0, "VASP's_error_percent": {"HSE06": -3, "r²SCAN": 23, "PBEsol": 2}}}}, "¹⁷O": {"I": "5/2", "γ/2π_MHz/T": -5.774, "Q_barn": -0.0256, "natural_abundance_percent": 0.038, "tests_on_radicals": {"with s-like spin": {"all_electron_a_in_HSE06_MHz": -275, "VASP's_error_percent": {"HSE06": 3, "r²SCAN": 15, "PBEsol": 6}}, "with pure p spin": {"all_electron_a_in_HSE06_MHz": -58.8, "VASP's_error_percent": {"HSE06": 5, "r²SCAN": 69, "PBEsol": 19}}, "VASP's_error_in_b_in_HSE06_percent": 2}}, "²⁷Al": {"I": "5/2", "γ/2π_MHz/T": 11.103, "Q_barn": 0.1466, "natural_abundance_percent": 100.0, "tests_on_radicals": {"with s-like spin": {"all_electron_a_in_HSE06_MHz": 640, "VASP's_error_percent": {"HSE06": -1, "r²SCAN": -5, "PBEsol": 0}}, "with pure p spin": {"all_electron_a_in_HSE06_MHz": -118, "VASP's_error_percent": {"HSE06": 4, "r²SCAN": 11, "PBEsol": -4}}, "VASP's_error_in_b_in_HSE06_percent": 0}}}, "about_the_shells": "No symmetry was imposed on the runs. The approximate point group has those of the crystal's operations that keep the nearby atoms within 0.07 Å (0.2 Å in a flexible network, if its bonds match), and the main spins and their couplings within 15%, in HSE06 or on a mesh if one was run. Spins and tensors are averaged over it, since the supercell and its k-point often have less symmetry than the defect. Where they split like nuclei by more than that, the group found is too low. A shell is the nuclei of one element that lie about as far from the defect's middle and whose principal values match within about 5% of the largest, by symmetry or by chance. Its values are their mean, and its place, neighbours and axis are those of one of them. Only the defect's own atoms, those with the most spin and the most strongly coupled are given, and none that lies nearly as close to the defect's image in the next cell. The values are for one frozen structure, whose spin can be gathered on fewer atoms than ESR finds. A real centre that hops or tunnels between like distortions shows their average, and one on another of the host's sites may differ.", "approximate_point_group": "C1", "shells": [{"nucleus": "⁵⁷Fe", "count": 1, "role": "the defect's own and the one with the most spin in HSE06", "place_Å": "0.00 0.00 0.00", "neighbours": "6 O at 1.95 to 2.16 Å", "spin_on_each_atom": {"HSE06": 3.662, "DD-PBE0": 3.686, "r²SCAN": 3.609, "PBEsol": 3.524}, "spin_in_its_sphere_in_HSE06": {"s": 0.015, "p": 0.023, "d": 3.597}, "isotropic_a_MHz": {"HSE06": -20.4, "DD-PBE0": -21.4, "r²SCAN": -16.9, "PBEsol": -16.9}, "core's_part_of_a_in_HSE06_MHz": -30.7, "axial_b_MHz": {"HSE06": 5.83, "DD-PBE0": 5.87, "r²SCAN": 5.44, "PBEsol": 5.44}, "principal_values_in_HSE06_MHz": [-27.0, -25.4, -8.74], "axis_of_b_in_HSE06": "-0.24 0.76 0.61"}, {"nucleus": "¹⁷O", "count": 3, "place_Å": "-1.51 -0.04 -1.53", "from_the_nearest_atom_with_the_most_spin_Å": 2.14, "neighbours": "3 Al at 1.81 to 1.93 Å and 1 Fe at 2.14 Å", "spin_on_each_atom": {"HSE06": 0.046, "DD-PBE0": 0.043, "r²SCAN": 0.052, "PBEsol": 0.061}, "spin_in_its_sphere_in_HSE06": {"s": 0.005, "p": 0.031}, "isotropic_a_MHz": {"HSE06": -10.2, "DD-PBE0": -10.0, "r²SCAN": -11.6, "PBEsol": -11.2}, "core's_part_of_a_in_HSE06_MHz": 1.28, "axial_b_MHz": {"HSE06": -2.22, "DD-PBE0": -2.15, "r²SCAN": -2.43, "PBEsol": -2.57}, "principal_values_in_HSE06_MHz": [-14.6, -8.24, -7.69], "axis_of_b_in_HSE06": "0.66 0.04 0.75", "quadrupole_coupling_eQVzz/h_MHz": {"HSE06": 2.54, "DD-PBE0": 2.57, "r²SCAN": 2.37, "PBEsol": 2.28}, "η_in_HSE06": 0.66}, {"nucleus": "¹⁷O", "count": 1, "place_Å": "1.85 -0.15 0.78", "from_the_nearest_atom_with_the_most_spin_Å": 2.01, "neighbours": "3 Al at 1.80 to 1.91 Å and 1 Fe at 2.01 Å", "spin_on_each_atom": {"HSE06": 0.046, "DD-PBE0": 0.043, "r²SCAN": 0.053, "PBEsol": 0.063}, "spin_in_its_sphere_in_HSE06": {"s": 0.004, "p": 0.029}, "isotropic_a_MHz": {"HSE06": -9.32, "DD-PBE0": -9.22, "r²SCAN": -10.7, "PBEsol": -9.72}, "core's_part_of_a_in_HSE06_MHz": 1.22, "axial_b_MHz": {"HSE06": -2.02, "DD-PBE0": -1.97, "r²SCAN": -2.19, "PBEsol": -2.26}, "principal_values_in_HSE06_MHz": [-13.4, -8.13, -6.48], "axis_of_b_in_HSE06": "0.95 -0.04 0.31", "quadrupole_coupling_eQVzz/h_MHz": {"HSE06": 2.16, "DD-PBE0": 2.16, "r²SCAN": 2.07, "PBEsol": 2.05}, "η_in_HSE06": 0.86}, {"nucleus": "¹⁷O", "count": 1, "place_Å": "-1.00 -1.54 0.78", "from_the_nearest_atom_with_the_most_spin_Å": 2.0, "neighbours": "3 Al at 1.80 to 1.92 Å and 1 Fe at 2.00 Å", "spin_on_each_atom": {"HSE06": 0.048, "DD-PBE0": 0.045, "r²SCAN": 0.055, "PBEsol": 0.067}, "spin_in_its_sphere_in_HSE06": {"s": 0.004, "p": 0.031}, "isotropic_a_MHz": {"HSE06": -9.26, "DD-PBE0": -9.17, "r²SCAN": -10.4, "PBEsol": -9.51}, "core's_part_of_a_in_HSE06_MHz": 1.31, "axial_b_MHz": {"HSE06": -1.99, "DD-PBE0": -1.94, "r²SCAN": -2.16, "PBEsol": -2.21}, "principal_values_in_HSE06_MHz": [-13.2, -8.26, -6.28], "axis_of_b_in_HSE06": "0.54 0.78 -0.31", "quadrupole_coupling_eQVzz/h_MHz": {"HSE06": 1.96, "DD-PBE0": 1.98, "r²SCAN": 1.83, "PBEsol": 1.72}, "η_in_HSE06": 0.55}, {"nucleus": "¹⁷O", "count": 1, "place_Å": "-0.77 1.61 0.78", "from_the_nearest_atom_with_the_most_spin_Å": 1.95, "neighbours": "3 Al at 1.82 to 1.94 Å and 1 Fe at 1.95 Å", "spin_on_each_atom": {"HSE06": 0.075, "DD-PBE0": 0.07, "r²SCAN": 0.088, "PBEsol": 0.099}, "spin_in_its_sphere_in_HSE06": {"s": 0.004, "p": 0.044}, "isotropic_a_MHz": {"HSE06": -9.32, "DD-PBE0": -9.27, "r²SCAN": -11.5, "PBEsol": -9.14}, "core's_part_of_a_in_HSE06_MHz": 1.91, "axial_b_MHz": {"HSE06": -1.71, "DD-PBE0": -1.66, "r²SCAN": -1.96, "PBEsol": -1.9}, "principal_values_in_HSE06_MHz": [-12.7, -7.84, -7.39], "axis_of_b_in_HSE06": "-0.42 0.84 0.34", "quadrupole_coupling_eQVzz/h_MHz": {"HSE06": 2.08, "DD-PBE0": 2.08, "r²SCAN": 1.99, "PBEsol": 1.91}, "η_in_HSE06": 0.74}, {"nucleus": "²⁷Al", "count": 1, "place_Å": "0.01 2.75 2.06", "from_the_nearest_atom_with_the_most_spin_Å": 3.43, "neighbours": "6 O at 1.86 to 1.98 Å", "spin_on_each_atom": {"HSE06": 0.003, "DD-PBE0": 0.003, "r²SCAN": 0.003, "PBEsol": 0.004}, "spin_in_its_sphere_in_HSE06": {"s": 0.001, "p": 0.001, "d": 0.001}, "isotropic_a_MHz": {"HSE06": 1.89, "DD-PBE0": 1.73, "r²SCAN": 2.03, "PBEsol": 2.72}, "axial_b_MHz": {"HSE06": 0.6, "DD-PBE0": 0.59, "r²SCAN": 0.61, "PBEsol": 0.63}, "principal_values_in_HSE06_MHz": [3.09, 1.35, 1.23], "axis_of_b_in_HSE06": "0.11 0.77 0.63", "quadrupole_coupling_eQVzz/h_MHz": {"HSE06": -4.29, "DD-PBE0": -4.34, "r²SCAN": -4.09, "PBEsol": -4.1}, "η_in_HSE06": 0.39}, {"nucleus": "²⁷Al", "count": 1, "place_Å": "-2.37 1.37 1.58", "from_the_nearest_atom_with_the_most_spin_Å": 3.16, "neighbours": "6 O at 1.82 to 1.99 Å", "spin_on_each_atom": {"HSE06": 0.002, "DD-PBE0": 0.002, "r²SCAN": 0.003, "PBEsol": 0.004}, "spin_in_its_sphere_in_HSE06": {"s": 0.001, "p": 0.001, "d": 0.001}, "isotropic_a_MHz": {"HSE06": 1.56, "DD-PBE0": 1.42, "r²SCAN": 1.75, "PBEsol": 2.35}, "axial_b_MHz": {"HSE06": 0.65, "DD-PBE0": 0.65, "r²SCAN": 0.65, "PBEsol": 0.66}, "principal_values_in_HSE06_MHz": [2.87, 1.0, 0.81], "axis_of_b_in_HSE06": "0.79 -0.34 -0.50", "quadrupole_coupling_eQVzz/h_MHz": {"HSE06": -3.32, "DD-PBE0": -3.37, "r²SCAN": -3.17, "PBEsol": -3.15}, "η_in_HSE06": 0.82}, {"nucleus": "²⁷Al", "count": 1, "place_Å": "-2.36 -1.42 2.05", "from_the_nearest_atom_with_the_most_spin_Å": 3.44, "neighbours": "6 O at 1.86 to 1.99 Å", "spin_on_each_atom": {"HSE06": 0.002, "DD-PBE0": 0.002, "r²SCAN": 0.003, "PBEsol": 0.003}, "spin_in_its_sphere_in_HSE06": {"s": 0.001, "p": 0.001, "d": 0.001}, "isotropic_a_MHz": {"HSE06": 1.65, "DD-PBE0": 1.51, "r²SCAN": 1.95, "PBEsol": 2.39}, "axial_b_MHz": {"HSE06": 0.56, "DD-PBE0": 0.55, "r²SCAN": 0.57, "PBEsol": 0.59}, "principal_values_in_HSE06_MHz": [2.76, 1.16, 1.02], "axis_of_b_in_HSE06": "0.71 0.32 -0.62", "quadrupole_coupling_eQVzz/h_MHz": {"HSE06": -5.04, "DD-PBE0": -5.09, "r²SCAN": -4.86, "PBEsol": -4.83}, "η_in_HSE06": 0.32}], "agreement_between_methods": {"about": "Each is against HSE06. The overlap is 1 − Σ|s − s′|/Σ(|s| + |s′|) over all atoms, and is 1 where their spins are the same. The counts and the mean are over the shells above that have a principal value of 5 MHz or more in HSE06, and the mean is of the changes' sizes, in the principal value whose axis lies nearest to that of HSE06's largest.", "DD-PBE0": {"overlap_of_the_atoms'_spins": 0.99, "shells_with_the_same_sign_of_a": "5 of 5", "same_strongest_shell": true, "mean_change_in_the_largest_principal_value_percent": 2}, "r²SCAN": {"overlap_of_the_atoms'_spins": 0.99, "shells_with_the_same_sign_of_a": "5 of 5", "same_strongest_shell": true, "mean_change_in_the_largest_principal_value_percent": 14}, "PBEsol": {"overlap_of_the_atoms'_spins": 0.97, "shells_with_the_same_sign_of_a": "5 of 5", "same_strongest_shell": true, "mean_change_in_the_largest_principal_value_percent": 8}}, "host_crystal": {"space_group": "R-3c", "primitive_cell_Å": ["-4.7596 0.0000 0.0000", "2.3798 -4.1219 0.0000", "-2.3798 1.3740 4.3321"], "supercell_matrix": [[-2, -3, -1], [0, 2, -1], [3, 0, -1]], "nearest_image_Å": 12.7}, "run_times": ["a rough start in PBEsol or PBEsol+U, an HSE06 relaxation, and the couplings in HSE06 and then in the three other methods, in VASP (190 atoms): 11,426 s on 16 vCPUs (Intel Xeon)."]}